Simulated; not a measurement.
{"formula": "LaNiC2", "space_group": "Amm2", "property": "sound speeds, the Debye temperature, and rough estimates of the thermal conductivity", "method": {"name": "Christoffel's equation for sound, starting from the crystal as relaxed in rVV10", "program": "VASP 6.6.1", "run_in": "rVV10", "by_quantity": ["Debye temperature, longitudinal speed of sound, transverse speed of sound: rVV10, from the elastic constants"], "in_general": "The elastic constants, from strained cells in the ground state's own method, give the speeds and the Debye temperature. Cahill's model gives the conductivity of a glass, and Slack's formula a rough one for the crystal, with no scattering calculated and the anharmonicity guessed from Poisson's ratio. In our test on 51 measured crystals, with r²SCAN's elastic constants, Slack's was typically off by a factor of 2.6, either way. The ground state's own program gives the stresses. Our own scripts fit the elastic constants to them, and apply the published formulas."}, "structure": {"cell": {"a": 4.026, "b": 4.586, "c": 6.216}, "sites": [["La", "2a", 0, 0, 0], ["Ni", "2b", 0.5, 0, 0.3852], ["C", "4e", 0.5, 0.1478, 0.6967]], "relaxed_in": "rVV10", "starting_structure": "a calculated one from the Materials Project"}, "values": {"longitudinal_sound_speed_of_a_polycrystal_in_km/s": 5.93, "shear_sound_speed_of_a_polycrystal_in_km/s": 3.38, "Debye_mean_of_the_sound_speeds_in_km/s": 3.73, "highest_sound_speed_in_any_direction_in_km/s": 6.64, "lowest_sound_speed_in_any_direction_in_km/s": 3.04, "acoustic_impedance_of_a_polycrystal_in_MRayl": 38.0, "Debye_temperature_from_the_elastic_constants_in_K": 457, "least_lattice_thermal_conductivity_at_300_K_by_Cahill's_model_in_W/(m_K)": 1.03, "lattice_thermal_conductivity_at_300_K_by_Slack's_formula_in_W/(m_K)": null}, "notes_on_the_results": {"notes": ["Sound, from the elastic constants by VASP's rVV10: in a polycrystal 5.93 km/s lengthwise and 3.38 in shear, from a bulk modulus of 128 GPa, a shear modulus of 73.1 GPa and a density of 6.41 g/cm³. Its acoustic impedance is 38.0 MRayl.", "The three waves' speeds in km/s are 5.24, 3.40 and 3.09 along a; 6.60, 3.88 and 3.09 along b; 5.87, 3.88 and 3.40 along c. Over all directions they range from 3.04 to 6.64.", "Debye temperature: 457 K, from a mean speed of 3.73 km/s, which is over the single crystal's directions and weights the slowest waves most.", "Cahill's model gives 1.03 W/(m K) at 300 K for the conductivity that its lattice would have as a glass, which is roughly the least that it could have.", "In rVV10 it is a metal, whose electrons carry and scatter heat, so Slack's estimate is left out."]}, "run_times": {"this_calculation": ["The learned potential PET-OMat, finite-difference Hessian to precondition DFT's relaxation, 6 runs (4 atoms): 10 to 11 s each on 4 vCPUs (AMD EPYC), summing to 61 s.", "VASP, rVV10 relaxation in a fixed cell for the elastic constants, 6 runs (4 atoms, 6,498 k-points): from 30 min (3 steps) to 48 min (4 steps) on 16 vCPUs, summing to 3.8 h.", "Together these used 61 vCPU-hours."]}}